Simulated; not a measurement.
{"material": "amorphous As₁₆Ga₁₀Te₇₄", "nominal_atomic_percent": {"As": 16.0, "Ga": 10.0, "Te": 74.0}, "how_its_cells_were_made": "A learned potential (a NEP) cooled 6 melts of about 100 atoms (starting temperature 1200 K) at 0.7 K/ps, under 0.3 GPa, and another, PET-MAD, annealed them. VASP, in r²SCAN+rVV10 without spin, then relaxed each glass's atoms and volume at 0 K. The melts were cooled under a load, which was chosen to bring six trial glasses near their measured densities. So fast a quench leaves more disorder than a real glass has, and the composition may really crystallise or unmix.", "cells": 6, "density": {"method": "The volume that VASP's r²SCAN+rVV10 gave after the learned potential's quench.", "known_error": "It was about 4% under the measured density in 32 chalcogenide glasses and films.", "g_per_cm3": 5.53}, "thermal_conductivity": {"method": "Calculated by the harmonic theory of Allen and Feldman, in r²SCAN+rVV10 without spin, by our plane-wave PAW DFT code. That relaxed each cell's atoms again at its volume, to 0.003 eV/Å, and found its force constants by perturbation theory, at 420 eV and Γ. They were interpolated to 4×4×4 wavevectors, with the long-ranged forces of the Born charges. Those forces are left out in cells 1, 4, 5 and 6, where the filled and empty levels at that k-point, which may be a defect's, lie within 0.5 eV, and the levels there are smeared by 0.05 eV. A mode's diffusivity sums its couplings to the others by the heat flux, and we gave that sum's delta function a Gaussian's standard deviation of 0.27 to 0.28 meV, which is four spacings of the lower half of the modes. The modes have Bose–Einstein statistics, and the structure is frozen at every temperature. Anharmonicity, the long free paths of sound waves, any electrons' heat and a film's interfaces are left out.", "known_error": "It usually reads low, and it failed its check on changes. For about 35 chalcogenide glasses and films at room temperature, it gave a median of about 0.75 of the measured value, and 0.6 to 1.15 for eight in ten. Most bulk selenides read about 0.7, as did Ge₂Sb₂Te₅, the best-measured film, while one laboratory's films and two Te-rich glasses mostly read high. It followed the changes among bulk Ge–Ga–Se glasses, but among like tellurides it did worse than assuming none. Other temperatures are unchecked, and many such glasses soften or crystallise below 600 K.", "numerical_tests": "In tests on about ten chalcogenide cells, another k-point moved the value at 300 K by up to 4%, and the recommended 500 eV by about 1% at most. Leaving out the Born charges' forces lowered it by 2 to 6%. VASP's force constants, with our own sum, gave 7% more in one cell. Twice the atoms moved GeSe₂'s by −1 ± 3%.", "cautions": ["Some of these results are doubtful; see the notes after them."], "at_300_k_w_per_m_k": 0.131, "its_standard_error_over_the_cells": 0.003, "by_cell_at_300_k_w_per_m_k": {"1": 0.13, "2": 0.131, "3": 0.14, "4": 0.142, "5": 0.124, "6": 0.123}, "thermal_diffusivity_at_300_k_mm2_per_s": 0.111, "by_temperature_w_per_m_k": {"100 K": 0.124, "150 K": 0.129, "200 K": 0.13, "250 K": 0.131, "300 K": 0.131, "400 K": 0.132, "500 K": 0.132, "600 K": 0.132}, "notes_on_the_results": {"cautions": ["In cell 4, some interpolated modes away from Γ are imaginary, and are left out.", "In cell 4, halving or doubling the Gaussian changes the value at 300 K by 10%.", "In cell 4, halving or doubling the Gaussian changes the value at 100 K by 12%."]}}, "minimum_thermal_conductivity": {"method": "Cahill and Pohl's formula, for comparison, with the speeds of sound from Voigt's averages of VASP's r²SCAN+rVV10 elastic constants. For those a learned potential proposed how the ions follow a strain.", "known_error": "It reads high. For about 35 chalcogenides, the value at 300 K was a median 1.3 times the measured one, and 1.1 to 2.1 for eight in ten. Such cells' Young's moduli average about 14% under the measured ones, so the speeds are probably a little low.", "longitudinal_and_transverse_speeds_km_per_s": [2.25, 1.2], "at_300_k_w_per_m_k": 0.24, "at_high_temperature_w_per_m_k": 0.25}, "thermodynamics": {"method": "Our harmonic sums over the same r²SCAN+rVV10 modes of our DFT code, at constant volume.", "known_error": "They weren't checked against measurements. They leave out anharmonicity, expansion, the glass transition and the configurational entropy.", "heat_capacity_j_per_g_k": {"100 K": 0.177, "150 K": 0.198, "200 K": 0.207, "250 K": 0.211, "300 K": 0.214, "400 K": 0.217, "500 K": 0.218, "600 K": 0.218}, "vibrational_entropy_at_300_k_j_per_k_and_mole_of_atoms": 48.1, "zero_point_energy_mev_per_atom": 19.4}, "vibrations": {"method": "Our sums over the same harmonic r²SCAN+rVV10 modes and Allen–Feldman diffusivities of our DFT code, with the cells pooled. A participation ratio is 1 where all atoms share a mode's energy equally.", "known_error": "They weren't checked against measurements. In four cells of various glasses, VASP's wavenumbers agreed within about 5 cm⁻¹ (root mean square). So small a cell describes the lowest band poorly, and overstates a localised mode's participation ratio.", "columns": ["per cent of the modes", "their mean diffusivity in mm²/s", "per cent of the conductivity at 300 K", "their mean participation ratio at Γ", "per cent of the infrared intensity at Γ, by the Born charges of cells 2 and 3"], "by_wavenumber_per_cm": {"0 to 20": [3.5, 0.47, 15.4, 0.35, 1.7], "20 to 40": [12.1, 0.255, 28.5, 0.45, 4.9], "40 to 60": [15.4, 0.173, 24.5, 0.47, 7.8], "60 to 80": [15.7, 0.123, 17.6, 0.44, 12.5], "80 to 100": [11.0, 0.074, 7.4, 0.34, 11.3], "100 to 120": [5.0, 0.027, 1.2, 0.15, 10.1], "120 to 140": [6.7, 0.027, 1.7, 0.14, 12.7], "140 to 160": [5.7, 0.019, 1.0, 0.1, 8.7], "160 to 180": [7.1, 0.015, 0.9, 0.09, 7.2], "180 to 200": [7.5, 0.014, 0.9, 0.09, 9.1], "200 to 220": [6.9, 0.014, 0.8, 0.08, 10.2], "220 to 240": [2.6, 0.005, 0.1, 0.04, 3.1], "240 to 260": [0.8, 0.0, 0.0, 0.02, 0.8]}}, "run_times": ["r²SCAN+rVV10 relaxation, perturbation theory and Allen–Feldman sums in our DFT code, 4 runs (100 atoms): 4,240 to 4,468 s each on 16 vCPUs (AMD EPYC).", "r²SCAN+rVV10 relaxation, perturbation theory with a field and Allen–Feldman sums in our DFT code, 2 runs (100 atoms): 4,572 to 4,779 s each on 16 vCPUs (AMD EPYC)."]}